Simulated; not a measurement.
{"formula": "AuBS2", "space_group": "C2/c", "property": "infrared spectrum", "method": {"name": "r²SCAN+rVV10, from the harmonic vibrations at Γ and the Born charges, with the response to a field in r²SCAN", "program": "dft", "known_error": "In our tests of r²SCAN on 200 measured infrared and Raman lines of 41 crystals, half of the frequencies were within 1.6% and nine in ten within 7%, soft ones worst, but no intensity was compared with a measurement."}, "notes": ["By symmetry, the optical modes are 5Ag + 7Bg, seen in Raman spectra alone; and 4Au + 5Bu, seen in infrared spectra alone.", "Only a few kinds of bond are examined in naming a mode's motion, so it may also stretch others.", "The lines are at their harmonic, transverse frequencies. Stability away from Γ wasn't calculated. Intensities are areas, averaged over directions and for a mole of the formula as it's written. A relative one has the largest as 100, and is null where symmetry forbids the line. Brackets give the direction of the field that is absorbed. Only the main shares of the kinetic energy are given.", "The values leave out spin–orbit coupling.", "The remaining notes are on the crystal's structure and ground state.", "The gap in r²SCAN+rVV10 is typically 20 to 30% too narrow, by our tests."], "structure": {"cell": {"a": 7.129, "b": 9.767, "c": 5.203, "beta": 113.86}, "sites": [["Au", "4e", 0, 0.0742, 0.25], ["B", "4e", 0, 0.4957, 0.25], ["S", "8f", 0.1489, 0.3944, 0.5882]], "relaxed_in": "r²SCAN+rVV10", "starting_structure": "a calculated one from the Alexandria database"}, "values": {"infrared_active_lines": 9, "strongest_line_cm-1": 675, "its_intensity_km_per_mol": 537, "total_intensity_km_per_mol": 854, "highest_polar_longitudinal_frequency_cm-1": 730, "lines": [{"frequency_cm-1": 60, "symmetry": "Ag", "relative_intensity": null, "raman_active": true, "kinetic_energy": "Au 99%"}, {"frequency_cm-1": 62, "symmetry": "Bg", "relative_intensity": null, "raman_active": true, "kinetic_energy": "Au 69%, S 31%"}, {"frequency_cm-1": 84, "symmetry": "Bg", "relative_intensity": null, "raman_active": true, "kinetic_energy": "Au 99%"}, {"frequency_cm-1": 94, "symmetry": "Au (∥ b)", "relative_intensity": 0, "raman_active": false, "kinetic_energy": "S 60%, Au 27%"}, {"frequency_cm-1": 109, "symmetry": "Bu (⊥ b)", "relative_intensity": 0, "raman_active": false, "kinetic_energy": "S 60%, Au 28%"}, {"frequency_cm-1": 217, "symmetry": "Bg", "relative_intensity": null, "raman_active": true, "kinetic_energy": "S 72%, Au 27%"}, {"frequency_cm-1": 227, "symmetry": "Bu (⊥ b)", "relative_intensity": 3, "raman_active": false, "kinetic_energy": "S 89%"}, {"frequency_cm-1": 233, "symmetry": "Ag", "relative_intensity": null, "raman_active": true, "kinetic_energy": "S 82%, B 18%"}, {"frequency_cm-1": 291, "symmetry": "Ag", "relative_intensity": null, "raman_active": true, "kinetic_energy": "S 99%"}, {"frequency_cm-1": 299, "symmetry": "Bu (⊥ b)", "relative_intensity": 0, "raman_active": false, "kinetic_energy": "S 69%, Au 23%"}, {"frequency_cm-1": 332, "symmetry": "Bg", "relative_intensity": null, "raman_active": true, "kinetic_energy": "S 87%"}, {"frequency_cm-1": 365, "symmetry": "Au (∥ b)", "relative_intensity": 0, "raman_active": false, "kinetic_energy": "S 98%"}, {"frequency_cm-1": 389, "symmetry": "Au (∥ b)", "relative_intensity": 0, "raman_active": false, "kinetic_energy": "S 100%"}, {"frequency_cm-1": 416, "symmetry": "Bg", "relative_intensity": null, "raman_active": true, "kinetic_energy": "S 91%"}, {"frequency_cm-1": 465, "symmetry": "Ag", "relative_intensity": null, "raman_active": true, "kinetic_energy": "S 100%"}, {"frequency_cm-1": 562, "symmetry": "Bg", "relative_intensity": null, "raman_active": true, "kinetic_energy": "B 88%", "motion": "stretches B–S"}, {"frequency_cm-1": 651, "symmetry": "Ag", "relative_intensity": null, "raman_active": true, "kinetic_energy": "B 82%, S 18%", "motion": "stretches B–S"}, {"frequency_cm-1": 675, "symmetry": "Bu (⊥ b)", "relative_intensity": 100, "raman_active": false, "kinetic_energy": "B 83%, S 17%", "motion": "stretches B–S"}, {"frequency_cm-1": 698, "symmetry": "Bu (⊥ b)", "relative_intensity": 51, "raman_active": false, "kinetic_energy": "B 82%, S 18%", "motion": "stretches B–S"}, {"frequency_cm-1": 714, "symmetry": "Au (∥ b)", "relative_intensity": 4, "raman_active": false, "kinetic_energy": "B 81%, S 19%", "motion": "stretches B–S"}, {"frequency_cm-1": 809, "symmetry": "Bg", "relative_intensity": null, "raman_active": true, "kinetic_energy": "B 94%", "motion": "stretches B–S"}]}, "ground_state": {"method": "r²SCAN+rVV10", "program": "dft", "energy_above_hull_meV_per_atom": 74, "magnetic_order": "none"}, "notes_on_the_results": {"notes": ["The Born charges, as means over directions and each element's atoms, are 0.51 for Au, 1.28 for B and −0.90 for S. A line's dipole needn't follow from the mean Born charges, since their principal values run from 0.40 to 2.40 for B and from −1.49 to −0.13 for S."]}, "run_times": {"this_property": ["r²SCAN+rVV10 finite-difference Γ-point phonons with their ground state (8 atoms, 96 k-points): 42 s on 16 vCPUs (AMD EPYC).", "r²SCAN DFPT permittivity and Born charges with their ground state (8 atoms, 96 k-points, further k-points of its own for the field's response): 22 s on 16 vCPUs (AMD EPYC).", "Together these used 17 vCPU-minutes."]}}